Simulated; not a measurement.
{"formula": "CdSiAsP", "space_group": "I2_12_12_1", "property": "point defect", "of": {"defect": "P on As's site"}, "method": {"name": "r²SCAN supercell at one k-point, searched from several starting structures in PBEsol, corrected for its size, and set against HSE06's band edges", "program": "VASP 6.6.1, with our DFT code for the band edges and the permittivity, and pydefect 0.10.1 for the correction", "known_error": "This sort of defect wasn't checked systematically, but donors' levels deeper than 0.1 eV were 0.4 eV from measured ones on average, and anion vacancies' 0.6 eV; formation energies were 0.5 eV off for Schottky and Frenkel pairs, nearly all in halides, and a like calculation of neutral oxygen vacancies was 0.8 eV off."}, "notes": ["Charges from +2 to −2 were calculated, in a supercell of 48 atoms whose images lie 10.7 Å apart. There, at one mean-value k-point, away from Γ, VASP relaxed 14 defect structures with PBEsol, and then, with r²SCAN, the best at each charge that the defect held. A relaxation stops, often at its first step in the second functional, once it is predicted to gain under 4 meV more in the first or 8 meV in the second, and that gain is counted. One that runs out of steps may have up to 50 meV left. The size correction (after Kumagai and Oba) uses a static permittivity of 12.6 to 13.2 by axis.", "An electron that might trap itself beside it wasn't sought. Only the nearest neighbours are listed, so longer bonds may be left out.", "The remaining notes are on the crystal's structure and ground state.", "The gap in r²SCAN is typically 20 to 30% too narrow, by our tests."], "values": {"host_band_gap_eV": 1.85, "stable_charges": [0], "transition_levels": [], "formation_energy_with_fermi_level_at_valence_band_top_eV": {"+2": 0.61, "0": -0.04}, "formation_energy_with_fermi_level_in_mid_gap_eV": -0.04, "growth_for_these_energies": {"favours_the_defect": "most", "chemical_potentials_from_elements_at_0_K_eV": {"P": -0.17, "As": 0.0}, "in_equilibrium_with": ["the phases into which the crystal would decompose, in its place", "solid CdSiP₂ from the Materials Project"]}}, "structure": {"cell": {"a": 5.766, "b": 5.846, "c": 10.705}, "sites": [["Cd", "4c", 0, 0.25, 0.1173], ["Si", "4c", 0, 0.25, 0.6208], ["As", "4a", 0.2884, 0, 0.25], ["P", "4b", 0.25, 0.5485, 0]], "relaxed_in": "r²SCAN", "starting_structure": "a calculated one, made by putting other elements into a structure from the Materials Project or the Crystallography Open Database and relaxing it with the learned potential PET-OMat"}, "ground_state": {"method": "r²SCAN", "program": "our DFT code", "energy_above_hull_meV_per_atom": 6, "magnetic_order": "none"}, "notes_on_the_results": {"notes": ["Aligned by the mean electrostatic potential, HSE06's valence-band top lies 0.25 eV below r²SCAN's, and its conduction-band bottom 0.11 eV above r²SCAN's, whose gap is 1.49 eV with the supercell's settings. Unless it is said below, a deep level stays put while those edges move, so its depth changes by that edge's shift.", "The defect is neutral at every Fermi level, with no level in the gap. No positive state was found to be stable in the gap (though the crossing (+2/0) lies only 0.32 eV inside the valence band).", "At a charge of 0, it has 2 Si at 2.27 Å and 2 Cd at 2.57 Å, where As had 2 Si at 2.35 Å and 2 Cd at 2.63 Å.", "At a charge of +2 it or the atoms near it can rearrange, but the best such structure that was found misses being stable by 0.64 eV where it comes nearest: it has 2 Si at 2.20 to 2.24 Å and 2 Cd at 2.57 Å, where As had 2 Si at 2.35 Å and 2 Cd at 2.63 Å, and 2 P atoms have moved 0.7 to 0.8 Å off their sites.", "These energies put the crystal 6 meV per atom above its competing phases of other formulas, which is within the functional's error, so it is taken as level with them, which narrows the chemical potentials' range or fixes them.", "When neutral it costs about nothing, so it mixes freely with the host."]}, "run_times": {"this_property": ["Our DFT code, r²SCAN single point (8 atoms, 72 k-points): 8 s on 4 vCPUs (AMD EPYC).", "Our DFT code, HSE06 single point with band energies (8 atoms, 75 k-points, bands at 5 k-points): 75 s on 16 vCPUs (AMD EPYC).", "Our DFT code, r²SCAN single point with band energies (8 atoms, 5×5×5 k-mesh, bands at 4 k-points): 13 s on 4 vCPUs (AMD EPYC).", "Our DFT code, r²SCAN DFPT Γ-point phonons, permittivity and Born charges with their ground state (8 atoms, 128 k-points, further k-points of its own for the field's response): 43 s on 16 vCPUs (AMD EPYC).", "pydefect, finite-size charge corrections, 14 runs: 2 to 3 s each on 4 vCPUs (AMD EPYC), summing to 33 s.", "Its runs, timed or not, include those on the perfect crystal, and any on an element, but not those behind its hull of competing phases."]}}